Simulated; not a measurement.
{"material": "amorphous SiO₂/largely crystalline HfO₂ with an oxide layer of Pm, at 10.9×10¹⁴ cations/cm²", "family": "thinner and thicker dipole layers between amorphous silica and largely crystalline hafnia", "design": {"dopant": "Pm", "codopant": null, "share": 50, "cations": 12}, "added_cations_1e14_per_cm2": {"Pm": 10.88}, "method": "Learned potentials made this structure. NEP89 quenched the two films, and PET-MAD relaxed them, and then, with every mass set to 25 u, melted the middle of the stack at 5000 K, held it at 3200 K for 4.5 ps, cooled it to 1400 K in 9 ps and then to 100 K, and relaxed it. r²SCAN in our DFT code at 500 eV (PAW, Γ point, dipole correction) then relaxed it for up to 12 steps, towards 0.12 eV/Å. Atoms tagged 0 stayed where the potentials put them, and those tagged 2 moved as one body. The undoped stacks' and crystalline oxides' values were calculated beforehand in our DFT code, with the same PAW files. A threshold shift is the vacuum step of a blank, which is the same stack with a layer of HfO₂, less this stack's. The learned potential is poor for open 4f shells, so it melted La in place of Pm, and only the DFT relaxation tells the two apart. There Pm is trivalent, with its 4f electrons held in the core, so their levels are left out of the gap. The blank's layer has as many cations as this one. What HSE06 adds to the blank is taken from a blank with eight. No cell was tested for whether bonds still join the silica to the hafnia.", "check_against_measurements": "At this dose the method failed its check. With La, Al and Y, mean shifts from the blank were 0.37 V off, where predicting no shift gives 0.29, though the three came out in the measured order. From the stack with no layer, which wasn't the check's zero, they were 0.20 V off. The measured values were interpolated or scaled from other doses, and the other elements and quantities are unchecked at this one. No measured shift was compared for Pm.", "limits": "There is no silicon channel, gate metal or fixed charge, and the layer was put at the interface by hand. The potentials have no explicit long-range electrostatics. PET-MAD's energies favour large dipoles more than r²SCAN's do, so it probably exaggerates differences between layers. The slab's free faces can set its gap. The melt's height is fixed by an assumed volume for each oxide, which the added thickness mostly repeats.", "note": "This is one small glass. Its step scatters from glass to glass by 0.6 to 1.2 V, depending on the layer, so only the mean of many is a prediction. A state's shares are as our DFT code divides it among the atoms, and another division would give other shares.", "caution": "Some of these results are doubtful; see the notes after them.", "zero_of_the_shifts": "The blank only adds HfO₂ to HfO₂, which should shift nothing, yet its vacuum step lies 0.41 ± 0.05 V from that of the stack with no layer, for an unknown cause. So the zero of these shifts is unsure by about that much, and those from the blank were mostly more negative than the measured ones.", "threshold_shift_of_all_cells_V": {"mean": -0.833, "standard_error": 0.078, "cells": 128, "mean_from_the_stack_with_no_layer": -0.423}, "r2SCAN": {"vacuum_step_hafnia_less_silica_eV": 0.903, "slab_gap_eV": 2.781, "highest_filled_state_shares": {"O": 0.94, "Si": 0.0, "Hf": 0.0, "Pm": 0.05}, "lowest_empty_state_shares": {"O": 0.58, "Si": 0.17, "Hf": 0.0, "Pm": 0.25}, "threshold_shift_V": -2.341, "largest_force_left_eV_per_angstrom": 0.233, "dopants": {"Pm": {"effective_coordination_number": 5.03, "oxygen_bond_angstrom": 2.336, "share_of_its_oxygens_on_Si": 0.34, "share_of_its_oxygens_on_Hf": 0.49}}, "Si_O_Si_bridges": 43, "oxygens_on_one_Si": 11, "O_O_bonds": 0}, "structure_from_the_learned_potentials": {"cell_angstrom": [10.5, 10.5, 31.0], "elements": "O Si Si O O Si Si O O Si O O O O O O Si Si O O O O O Si O O O O O Si O O Si Si Si O O O O O Si O Si O O Si O Si O O O O O O Si Si Si O Si O Si O O O O O Si Si Si O O O O O Hf O O O O O Hf O Hf O Hf O O O O Hf O O O O O Hf O Hf Hf O Hf O O Hf Hf O O O O Hf O O Hf O O Hf Hf O Hf Hf O Hf Hf O O O Hf O O O O Hf O Hf O O Hf Hf O O O O O O O O Pm Pm O Pm O O O O O Pm O Pm Pm O Pm O O O Pm Pm O O O Pm Pm O Pm O", "tags": "100010010110110111110011000011111010011100101100100110011100101100100111222212212121221211222221122221211212112212211212111111212112211222111111111111111111111111111111111111", "positions_angstrom": [[7.796, 4.098, 13.017], [0.858, 0.258, 6.64], [0.683, 7.931, 6.292], [0.767, 7.976, 7.922], [5.064, 2.793, 11.736], [5.648, 7.048, 6.547], [1.409, 3.101, 6.705], [8.654, 4.003, 16.46], [6.904, 7.275, 5.495], [1.97, 2.461, 14.402], [0.836, 3.51, 14.768], [8.52, 2.298, 8.168], [1.538, 1.245, 13.292], [5.427, 0.176, 11.618], [2.857, 6.079, 8.012], [4.548, 8.475, 10.781], [9.664, 6.152, 10.36], [5.024, 1.512, 10.732], [2.701, 8.15, 12.716], [1.941, 8.884, 10.194], [10.346, 3.455, 6.447], [1.143, 9.414, 5.758], [0.004, 1.285, 18.096], [9.341, 9.266, 11.108], [4.306, 6.373, 5.891], [8.108, 4.556, 6.946], [7.948, 8.412, 7.579], [8.141, 2.042, 5.695], [7.856, 9.747, 11.56], [7.504, 2.501, 9.421], [10.339, 10.303, 11.939], [0.624, 5.965, 9.62], [4.732, 3.377, 13.25], [8.178, 8.204, 5.958], [6.168, 9.182, 11.156], [1.36, 10.481, 8.163], [1.685, 6.778, 5.764], [3.575, 1.67, 9.961], [6.503, 9.275, 9.563], [5.025, 7.94, 18.214], [8.206, 0.493, 6.248], [6.148, 6.028, 7.695], [8.871, 3.553, 11.998], [6.993, 0.261, 7.343], [9.55, 7.579, 11.19], [3.017, 8.146, 11.165], [1.627, 2.932, 8.292], [8.802, 3.104, 6.771], [9.906, 9.496, 9.593], [5.395, 8.51, 7.276], [6.852, 3.969, 9.197], [9.854, 2.407, 12.656], [3.033, 6.549, 10.611], [9.749, 0.4, 6.762], [2.838, 5.842, 6.418], [2.242, 2.621, 9.773], [9.591, 5.166, 17.189], [3.153, 3.232, 13.596], [6.639, 9.308, 8.012], [1.596, 1.596, 6.072], [0.429, 1.313, 12.093], [2.412, 4.269, 6.132], [6.479, 7.77, 11.977], [6.192, 1.585, 9.6], [9.667, 7.594, 5.769], [8.064, 9.692, 5.253], [2.218, 5.667, 9.499], [0.899, 9.18, 9.013], [7.376, 5.182, 8.263], [8.396, 6.012, 9.282], [1.11, 1.963, 10.741], [2.643, 4.189, 10.102], [4.679, 6.541, 23.935], [4.349, 8.291, 25.746], [3.2, 10.041, 25.32], [7.158, 4.791, 25.7], [8.581, 8.071, 21.342], [9.602, 8.294, 25.743], [7.201, 10.045, 23.74], [4.99, 4.998, 13.158], [0.537, 1.292, 24.214], [0.754, 4.753, 22.036], [5.794, 4.791, 24.222], [8.939, 10.136, 20.019], [3.204, 3.041, 25.318], [1.906, 4.797, 25.696], [3.416, 2.7, 19.9], [7.206, 6.535, 23.738], [10.15, 6.139, 16.025], [7.538, 10.016, 21.563], [4.677, 3.041, 23.927], [4.675, 10.044, 23.936], [9.928, 6.545, 23.93], [1.904, 1.292, 25.686], [9.601, 4.797, 25.747], [2.274, 10.048, 21.672], [3.626, 10.041, 19.983], [8.457, 6.542, 25.323], [5.792, 1.294, 24.225], [9.599, 1.287, 25.742], [8.455, 3.042, 25.328], [6.23, 6.65, 20.024], [1.951, 3.045, 23.734], [2.222, 3.01, 21.642], [6.808, 6.862, 17.906], [7.207, 3.042, 23.742], [3.392, 1.261, 21.941], [9.927, 3.046, 23.938], [1.037, 10.208, 20.055], [10.071, 1.323, 20.279], [9.921, 10.042, 23.925], [7.16, 8.291, 25.692], [10.199, 4.658, 20.09], [1.951, 10.039, 23.733], [1.956, 6.541, 23.734], [7.499, 3.09, 21.628], [7.34, 6.495, 21.69], [4.346, 1.296, 25.746], [4.796, 8.311, 20.367], [3.203, 6.54, 25.321], [2.282, 1.522, 15.676], [4.86, 1.238, 20.438], [2.093, 6.542, 21.584], [0.867, 2.994, 20.151], [0.802, 1.277, 22.066], [8.788, 2.964, 19.83], [0.542, 4.796, 24.219], [8.588, 4.936, 21.376], [1.908, 8.294, 25.69], [3.361, 8.282, 21.87], [0.812, 8.391, 21.984], [8.455, 10.041, 25.322], [7.157, 1.296, 25.701], [10.243, 8.535, 20.116], [6.078, 8.288, 22.078], [4.348, 4.787, 25.741], [0.541, 8.295, 24.215], [5.789, 8.293, 24.222], [1.405, 8.242, 15.398], [6.12, 1.244, 22.095], [6.12, 4.782, 22.106], [8.604, 1.342, 21.799], [6.133, 2.931, 20.185], [3.324, 6.803, 19.882], [3.229, 9.768, 16.985], [9.152, 10.418, 14.941], [4.612, 4.769, 19.785], [6.786, 4.888, 15.061], [8.302, 2.59, 10.793], [2.914, 9.762, 14.646], [5.991, 4.886, 17.591], [3.229, 4.806, 21.632], [2.922, 5.977, 16.155], [7.674, 8.662, 17.769], [0.246, 4.498, 18.085], [2.397, 1.072, 18.144], [5.333, 9.992, 14.878], [7.037, 0.628, 14.085], [1.594, 6.008, 14.579], [0.57, 6.537, 20.168], [5.739, 10.005, 17.236], [7.218, 6.836, 15.922], [5.039, 1.396, 18.317], [6.144, 10.009, 20.113], [5.477, 6.043, 11.23], [9.839, 1.843, 16.031], [8.655, 5.87, 18.38], [7.387, 1.367, 16.329], [0.239, 8.375, 18.191], [7.07, 2.837, 18.024], [2.458, 7.607, 17.641], [9.635, 4.864, 11.354], [9.459, 8.469, 16.268], [5.654, 2.702, 14.351]]}, "structure_after_r2SCAN": {"cell_angstrom": [10.5, 10.5, 31.0], "elements": "O Si Si O O Si Si O O Si O O O O O O Si Si O O O O O Si O O O O O Si O O Si Si Si O O O O O Si O Si O O Si O Si O O O O O O Si Si Si O Si O Si O O O O O Si Si Si O O O O O Hf O O O O O Hf O Hf O Hf O O O O Hf O O O O O Hf O Hf Hf O Hf O O Hf Hf O O O O Hf O O Hf O O Hf Hf O Hf Hf O Hf Hf O O O Hf O O O O Hf O Hf O O Hf Hf O O O O O O O O Pm Pm O Pm O O O O O Pm O Pm Pm O Pm O O O Pm Pm O O O Pm Pm O Pm O", "tags": "100010010110110111110011000011111010011100101100100110011100101100100111222212212121221211222221122221211212112212211212111111212112211222111111111111111111111111111111111111", "positions_angstrom": [[7.934, 3.668, 13.23], [0.858, 0.258, 6.64], [0.683, 7.931, 6.292], [0.767, 7.976, 7.922], [5.189, 2.783, 11.658], [5.648, 7.048, 6.547], [1.409, 3.101, 6.705], [8.706, 4.228, 16.134], [6.904, 7.275, 5.495], [2.1, 2.631, 14.178], [0.894, 3.594, 14.521], [8.52, 2.298, 8.168], [1.746, 1.269, 13.154], [5.468, 0.171, 11.565], [2.857, 6.079, 8.012], [4.554, 8.437, 10.856], [9.637, 6.131, 10.379], [5.084, 1.502, 10.684], [2.634, 8.13, 12.7], [1.964, 8.886, 10.165], [10.346, 3.455, 6.447], [1.143, 9.414, 5.758], [0.254, 1.554, 17.666], [9.391, 9.26, 11.096], [4.306, 6.373, 5.891], [8.108, 4.556, 6.946], [7.948, 8.412, 7.579], [8.141, 2.042, 5.695], [7.914, 9.793, 11.503], [7.518, 2.506, 9.429], [10.463, 10.233, 11.893], [0.602, 5.883, 9.643], [4.78, 3.518, 13.09], [8.178, 8.204, 5.958], [6.256, 9.206, 11.169], [1.36, 10.481, 8.163], [1.685, 6.778, 5.764], [3.653, 1.678, 9.887], [6.458, 9.258, 9.549], [5.144, 8.244, 17.796], [8.206, 0.493, 6.248], [6.148, 6.028, 7.695], [8.934, 3.452, 12.036], [6.993, 0.261, 7.343], [9.598, 7.575, 11.166], [3.001, 8.141, 11.172], [1.627, 2.932, 8.292], [8.802, 3.104, 6.771], [9.901, 9.491, 9.56], [5.395, 8.51, 7.276], [6.852, 3.969, 9.197], [10.034, 2.361, 12.522], [3.02, 6.552, 10.582], [9.749, 0.4, 6.762], [2.838, 5.842, 6.418], [2.302, 2.596, 9.743], [9.644, 5.454, 16.772], [3.167, 3.45, 13.249], [6.639, 9.308, 8.012], [1.596, 1.596, 6.072], [0.571, 1.235, 12.026], [2.412, 4.269, 6.132], [6.611, 7.754, 11.841], [6.24, 1.553, 9.541], [9.667, 7.594, 5.769], [8.064, 9.692, 5.253], [2.207, 5.639, 9.502], [0.899, 9.18, 9.013], [7.376, 5.182, 8.263], [8.398, 6.02, 9.259], [1.184, 1.847, 10.627], [2.674, 4.173, 10.075], [4.864, 6.813, 23.472], [4.534, 8.562, 25.283], [3.385, 10.313, 24.857], [7.342, 5.063, 25.236], [8.744, 8.336, 20.875], [9.787, 8.566, 25.28], [7.385, 10.316, 23.277], [5.191, 5.097, 12.893], [0.721, 1.563, 23.75], [0.92, 5.027, 21.571], [5.978, 5.062, 23.758], [9.105, 10.407, 19.571], [3.388, 3.312, 24.854], [2.09, 5.068, 25.233], [3.574, 3.002, 19.453], [7.391, 6.807, 23.275], [10.135, 6.412, 15.55], [7.701, 10.297, 21.098], [4.861, 3.313, 23.464], [4.86, 10.315, 23.472], [10.112, 6.816, 23.467], [2.089, 1.563, 25.223], [9.786, 5.068, 25.283], [2.438, 10.329, 21.214], [3.787, 10.336, 19.544], [8.641, 6.813, 24.86], [5.976, 1.565, 23.762], [9.784, 1.559, 25.278], [8.64, 3.314, 24.865], [6.37, 6.907, 19.57], [2.136, 3.317, 23.27], [2.371, 3.291, 21.179], [6.895, 7.158, 17.439], [7.391, 3.313, 23.279], [3.558, 1.547, 21.498], [10.112, 3.317, 23.475], [1.217, 10.481, 19.577], [10.244, 1.596, 19.799], [10.106, 10.313, 23.462], [7.345, 8.562, 25.229], [10.356, 4.946, 19.629], [2.136, 10.31, 23.27], [2.14, 6.812, 23.27], [7.687, 3.362, 21.176], [7.511, 6.776, 21.23], [4.53, 1.567, 25.282], [4.956, 8.587, 19.925], [3.388, 6.812, 24.858], [2.608, 1.764, 15.424], [5.017, 1.525, 20.014], [2.257, 6.81, 21.128], [1.008, 3.281, 19.692], [0.974, 1.544, 21.592], [8.915, 3.23, 19.319], [0.727, 5.067, 23.756], [8.748, 5.204, 20.912], [2.093, 8.565, 25.227], [3.528, 8.554, 21.41], [0.984, 8.669, 21.528], [8.639, 10.312, 24.859], [7.342, 1.567, 25.238], [10.403, 8.809, 19.681], [6.256, 8.562, 21.613], [4.532, 5.059, 25.277], [0.725, 8.566, 23.752], [5.974, 8.564, 23.758], [1.471, 8.549, 15.172], [6.304, 1.5, 21.635], [6.272, 5.073, 21.628], [8.779, 1.629, 21.325], [6.272, 3.227, 19.785], [3.498, 7.04, 19.435], [3.376, 10.017, 16.707], [9.238, 10.711, 14.672], [4.83, 5.061, 19.531], [6.816, 5.009, 14.891], [8.314, 2.573, 10.794], [3.098, 10.02, 14.509], [6.095, 5.099, 17.191], [3.392, 5.079, 21.231], [3.061, 6.328, 15.929], [7.766, 8.944, 17.274], [0.352, 4.826, 17.621], [2.597, 1.364, 17.792], [5.45, 10.262, 14.633], [7.126, 1.021, 13.971], [1.67, 6.443, 14.409], [0.746, 6.811, 19.715], [5.858, 10.289, 16.925], [7.268, 7.025, 15.48], [5.204, 1.694, 17.916], [6.308, 10.283, 19.643], [5.426, 6.205, 11.036], [9.873, 2.13, 15.758], [8.742, 6.198, 17.946], [7.506, 1.618, 16.095], [0.347, 8.6, 17.768], [7.128, 3.13, 17.695], [2.605, 7.923, 17.352], [9.483, 4.882, 11.407], [9.595, 8.744, 15.902], [5.561, 2.898, 14.311]]}, "notes_on_the_results": {"known_limit": "Where our DFT code holds a lanthanide's 4f shell in the core, it uses pslibrary's PAW files with an added f projector. That projector was set by agreement with VASP, so a repeat in VASP isn't wholly independent. "}, "run_times": ["melt and quench of 2 cells with the learned potential PET-MAD, 64 runs (174 atoms): 4,081 to 6,000 s each on 4 vCPUs (AMD EPYC).", "r²SCAN relaxation in our DFT code, 128 runs (174 atoms): 169 to 997 s each on 16 vCPUs (AMD EPYC, Intel Xeon).", "HSE06 single point in our DFT code, 4 runs (174 atoms): 548 to 1,548 s each on 16 vCPUs (AMD EPYC, Intel Xeon)."]}